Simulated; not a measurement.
{"formula": "Sc5Ru4Cu", "space_group": "P4/mmm", "property": "Bader charges", "method": {"name": "r²SCAN, with Bader's analysis of the density", "program": "our DFT code", "known_error": "In our tests on over 100 crystals, our DFT code's and VASP's mean charges of an element differed by 0.01 e in the median, and by about 0.3 e at most, in perchlorates, where our DFT code's match a calculation with all the electrons."}, "notes": ["Sites are numbered by element in the order of the structure's list, and are given only where an element's atoms differ by 0.05 e or more.", "A Bader charge is not an oxidation state: in a salt it's usually smaller, and in an alloy it also counts how the atoms share the space.", "Our own script averages the atoms' charges, and gives any maximum of the density on a bond between two like atoms of a non-metal or metalloid to those atoms.", "Electrons between the atoms, as in an electride, count as an atom's unless the density has a maximum there."], "values": {"mean_charges_e": {"Sc": 1.48, "Ru": -1.56, "Cu": -1.16}, "charges_of_unlike_sites_e": {"Ru1": -1.53, "Ru2": -1.6}, "mean_basin_volumes_Å3": {"Sc": 10.3, "Ru": 23.0, "Cu": 20.8}}, "structure": {"cell": {"a": 3.217, "c": 15.88}, "sites": [["Sc", "1a", 0, 0, 0], ["Sc", "2g", 0, 0, 0.1985], ["Sc", "2g", 0, 0, 0.3945], ["Ru", "2h", 0.5, 0.5, 0.1008], ["Ru", "2h", 0.5, 0.5, 0.304], ["Cu", "1d", 0.5, 0.5, 0.5]], "relaxed_in": "r²SCAN", "starting_structure": "a calculated one from the Alexandria database"}, "ground_state": {"method": "r²SCAN", "program": "our DFT code", "energy_above_hull_meV_per_atom": 14, "magnetic_order": "none"}, "run_times": {"this_property": ["Our DFT code, r²SCAN single point with Bader charges (10 atoms, 512 k-points): 29 s on 4 vCPUs (AMD EPYC)."]}}